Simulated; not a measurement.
{"formula": "K2ZnPt2O6", "space_group": "C2/m", "property": "refractive index and optical absorption", "method": {"name": "r²SCAN by independent particles, moved to HSE06's gap, without excitons, local fields, phonons or spin–orbit coupling", "program": "dft", "known_error": "In our tests on 54 crystals with direct gaps over 1.2 eV, it missed the refractive index measured below the gap by 3% on average, while Abbe numbers were about a quarter too high, and absorption near the edge was often only half the measured."}, "notes": ["If p, d or f levels of Pt form a band edge, spin–orbit coupling mixes them, which can brighten a weak or forbidden transition, though not one that parity forbids, and can shrink the spread between polarisations.", "If this gap lies between the filled and the empty d levels of Pt, excitations within that shell can absorb light far below it.", "The onsets share the error of HSE06's gap. We have no test on such crystals, and in our tests on nine compounds of Pd, Pt or Ir without moments, none an oxide, fluoride or chloride, HSE06 missed the measured gap by 0.3 eV on average, either way.", "Coordinates of k are in the reciprocal axes of the conventional cell.", "The remaining notes are on the crystal's structure and ground state.", "The gap of an oxide of Zn, Cd, In or tetravalent Sn in r²SCAN is often half the real one.", "With spin–orbit coupling a gap in r²SCAN is usually too narrow, so it needn't be nearer the real one than the gap without."], "structure": {"cell": {"a": 5.391, "b": 9.413, "c": 6.248, "beta": 106.1}, "sites": [["K", "4g", 0, 0.1636, 0], ["Zn", "2c", 0, 0, 0.5], ["Pt", "4h", 0, 0.334, 0.5], ["O", "4i", 0.2899, 0, 0.332], ["O", "8j", 0.2248, 0.1726, 0.6673]], "relaxed_in": "r²SCAN", "starting_structure": "a calculated one from the Alexandria database"}, "values": {"refractive_index_at_long_wavelengths": 2.13, "electronic_permittivity": 4.52, "refractive_index_at_589_nm": 2.2, "refractive_index_at_589_nm_by_polarisation": {"perpendicular to the ab plane": 1.98, "along a": 2.3, "along b": 2.3}, "birefringence_at_long_wavelengths": 0.279, "birefringence_at_589_nm": 0.323, "abbe_number": 20, "onset_of_direct_absorption_at_1_per_μm_eV": 3.81, "onset_above_band_gap_eV": 0.13, "onset_of_direct_absorption_at_10_per_μm_eV": 4.24, "direct_absorption_at_589_nm_per_μm": 0, "efficiency_of_an_ideal_solar_cell_0.5_μm_thick_by_direct_absorption_percent": 0.2}, "ground_state": {"method": "r²SCAN", "program": "dft", "energy_above_hull_meV_per_atom": 0, "magnetic_order": "none"}, "notes_on_the_results": {"notes": ["Every transition is moved up by 1.32 eV, which makes the least direct gap 3.79 eV, as in HSE06. The band gap in HSE06 is 3.68 eV, and without phonons nothing is absorbed between the two.", "The transition across r²SCAN's least direct gap, at a point near k = (0.27, 1, 0.26), is weak: its Kane energy 2|p|²/m is 0.11 eV, as a mean over polarisations. The first transition at that point whose mean Kane energy is 1 eV or more lies 2.40 eV higher.", "Some polarisation reaches 1 per μm at 3.79 eV, and at 3.90 eV all of them do, a spread of 0.11 eV. The first polarisation lies at 5° from a and the last perpendicular to the ab plane, 85° apart.", "Up to 11 eV, the mean ε₂, smoothed by 0.1 eV, has peaks of 2.8 at 4.5 eV, 8.4 at 6.2 eV, 7.9 at 7.0 eV and 4.1 at 8.5 eV.", "Spin–orbit coupling, which is left out, narrows the band gap by 0.06 eV, but hardly changes the least direct one."]}, "run_times": {"this_property": ["HSE06 single point with band energies (11 atoms, 80 k-points, bands at 8 k-points): 13 s on 16 vCPUs (AMD EPYC).", "r²SCAN single point with independent-particle optics (11 atoms, 108 k-points, 95 bands, k·p interpolation between the k-points): 58 s on 4 vCPUs (Intel Xeon).", "r²SCAN single point with independent-particle optics (11 atoms, 108 k-points, 1 k-point for the optics, 27 empty bands): 20 s on 4 vCPUs (Intel Xeon).", "Together these used 8.7 vCPU-minutes."]}}